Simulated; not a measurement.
{"formula": "Zr4AuC3", "space_group": "P6_3/mmc", "property": "orbital make-up of the electronic states", "method": {"name": "r²SCAN, with Löwdin's projections of the states", "program": "our DFT code", "known_error": "In our tests on 61 crystals, our DFT code and VASP agreed within 0.05 eV on a centre and 1 point on a share nine times in ten, but another choice of orbitals often changes a share by 10 to 60% of itself, and typically moves a centre by 0.1 eV, or by 0.3 for an early metal's d and 0.7 for a metal's p."}, "notes": ["Our DFT code projects the states on free atoms' orbitals, made orthogonal by Löwdin's method, and our own script averages over energy, so counts and shares are approximate.", "A shell's centre is the mean energy of the middle 80% of its filled states, over all its element's atoms, and its marks are the means around their 10% and 90% points. Its count includes its share of the bonds, so a formally empty shell has one too.", "Energies are from the Fermi level, and states are counted down to −12 eV, or −17 for Zr 4d and C 2p. A shell may have gaps between its marks, so its centre is a mean and needn't be a level. Weight in a distant band can pull a mark far out, and the centre too.", "Densities of states are of both spins, and are converged to about 5%, except beside narrow peaks and in dips. Those at the Fermi level are averaged over about 0.1 eV, so beside a steep edge they take in its tail.", "The rest of the states lies in shells that aren't named, such as most elements' outer s, or in no orbital, as between the atoms. Most metals' empty p shells aren't projected on, so their neighbours' counts and shares take in part of that weight.", "These states are calculated without spin–orbit coupling, which would split Au 5d."], "caution": "The crystal's structure or ground state is in some doubt; see the notes after the results.", "values": {"filled_shells": {"Zr 4d": {"electrons_per_atom": 2.8, "centre_eV": null, "lower_mark_eV": null, "upper_mark_eV": -0.6}, "Au 5d": {"electrons_per_atom": 9.6, "centre_eV": -4.9, "lower_mark_eV": -5.6, "upper_mark_eV": -3.5}, "C 2p": {"electrons_per_atom": 3.3, "centre_eV": -2.98, "lower_mark_eV": -4.5, "upper_mark_eV": -1.9}}, "states_at_the_fermi_level_per_eV_per_atom": 0.42, "mean_states_per_eV_per_atom_in_ranges_from_the_fermi_level": {"−1.5 to 0 eV": 0.26, "−0.3 to 0 eV": 0.45, "0 to 0.3 eV": 0.37, "0 to 1.5 eV": 0.39}, "shares_at_the_fermi_level_percent": {"Zr 4d": 63, "C 2p": 10, "Au 5d": 3, "the rest": 24}, "states_at_the_fermi_level_per_eV_per_atom_of_its_element": {"Zr 4d": 0.53, "Au 5d": 0.091, "C 2p": 0.11}}, "structure": {"cell": {"a": 3.357, "c": 24.67}, "sites": [["Zr", "4e", 0, 0, 0.1604], ["Zr", "4f", "1/3", "2/3", 0.0531], ["Au", "2c", "1/3", "2/3", 0.25], ["C", "2a", 0, 0, 0], ["C", "4f", "1/3", "2/3", 0.6124]], "relaxed_in": "r²SCAN", "starting_structure": "a calculated one from the Open Quantum Materials Database"}, "ground_state": {"method": "r²SCAN", "program": "our DFT code", "energy_above_hull_meV_per_atom": 10, "magnetic_order": "ferromagnetic", "kind_of_order_is_decided_in_this_method": false}, "notes_on_the_results": {"notes": ["Part of Zr 4d lies far down, among the s bands, which pull its lower mark down to −8.3 eV, and can pull its centre too, which comes out at −3.08 eV, so neither is given as a value.", "Within 1.5 eV of the Fermi level the density of states, per eV and atom and averaged over about 0.1 eV, is highest (0.56) at +1.00 eV. Within 1.5 eV of the Fermi level it is lowest (0.13) at −1.15 eV.", "The remaining notes are on the crystal's structure and ground state.", "DFT often gives a metal weak moments that the real one lacks, so this one's may not be real.", "The moments vanish in a run with spin–orbit coupling, so the magnetic order that is given may exist only without it."]}, "run_times": {"this_property": ["Our DFT code, r²SCAN single point with density of states, 2 runs (16 atoms, 1,587-point k-mesh for the density of states, spin-polarised): 56 s (432 k-points) and 79 s (972 k-points) on 16 vCPUs (AMD EPYC)."]}}